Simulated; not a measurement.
{"formula": "Ca2Ni3IrP4", "space_group": "P-4m2", "property": "orbital make-up of the electronic states", "method": {"name": "r²SCAN, with Löwdin's projections of the states", "program": "our DFT code", "known_error": "In our tests on 61 crystals, our DFT code and VASP agreed within 0.05 eV on a centre and 1 point on a share nine times in ten, but another choice of orbitals often changes a share by 10 to 60% of itself, and typically moves a centre by 0.1 eV, or by 0.3 for an early metal's d and 0.7 for a metal's p."}, "notes": ["Our DFT code projects the states on free atoms' orbitals, made orthogonal by Löwdin's method, and our own script averages over energy, so counts and shares are approximate.", "A shell's centre is the mean energy of the middle 80% of its filled states, over all its element's atoms, and its marks are the means around their 10% and 90% points. Its count includes its share of the bonds, so a formally empty shell has one too.", "Energies are from the Fermi level, and states are counted down to −12 eV, or −17 for P 3p. A shell may have gaps between its marks, so its centre is a mean and needn't be a level. Weight in a distant band can pull a mark far out, and the centre too.", "Densities of states are of both spins, and are converged to about 5%, except beside narrow peaks and in dips. Those at the Fermi level are averaged over about 0.1 eV, so beside a steep edge they take in its tail.", "The rest of the states lies in shells that aren't named, such as most elements' outer s, or in no orbital, as between the atoms. Most metals' empty p shells aren't projected on, so their neighbours' counts and shares take in part of that weight.", "The empty d shell of Ca is projected on for the shares, and not for the counts.", "The d shell of Ca is wide enough to take in part of the neighbours' states, so its weight at the Fermi level can be too high.", "These states are calculated without spin–orbit coupling, which would split Ir 5d.", "The remaining notes are on the crystal's structure and ground state.", "r²SCAN can give a metal moments that are too large, or that the real one lacks, and can choose the wrong order."], "caution": "The crystal's structure or ground state is in some doubt; see the notes after the results.", "values": {"filled_shells": {"Ni 3d": {"electrons_per_atom": 8.9, "centre_eV": -2.67, "lower_mark_eV": -4.7, "upper_mark_eV": -1.3}, "Ir 5d": {"electrons_per_atom": 8.1, "centre_eV": -3.72, "lower_mark_eV": -6.2, "upper_mark_eV": -1.2}, "P 3p": {"electrons_per_atom": 3.9, "centre_eV": -4.69, "lower_mark_eV": -7.1, "upper_mark_eV": -1.1}}, "states_at_the_fermi_level_per_eV_per_atom": 0.4, "mean_states_per_eV_per_atom_in_ranges_from_the_fermi_level": {"−1.5 to 0 eV": 0.5, "−0.3 to 0 eV": 0.46, "0 to 0.3 eV": 0.38, "0 to 1.5 eV": 0.38}, "shares_at_the_fermi_level_percent": {"Ni 3d": 33, "P 3p": 29, "Ir 5d": 13, "Ca 3d": 10, "the rest": 15}, "states_at_the_fermi_level_per_eV_per_atom_of_its_element": {"Ca 3d": 0.21, "Ni 3d": 0.45, "Ir 5d": 0.52, "P 3p": 0.29}}, "structure": {"cell": {"a": 3.959, "c": 9.374}, "sites": [["Ca", "2g", 0, 0.5, 0.2608], ["Ni", "1a", 0, 0, 0], ["Ni", "2g", 0, 0.5, 0.6162], ["Ir", "1b", 0.5, 0.5, 0], ["P", "1c", 0.5, 0.5, 0.5], ["P", "1d", 0, 0, 0.5], ["P", "2g", 0, 0.5, 0.8584]], "relaxed_in": "r²SCAN", "starting_structure": "a calculated one from the Alexandria database"}, "ground_state": {"method": "r²SCAN", "program": "our DFT code", "energy_above_hull_meV_per_atom": 73, "magnetic_order": "antiferromagnetic", "kind_of_order_is_decided_in_this_method": false}, "notes_on_the_results": {"notes": ["Within 1.5 eV of the Fermi level the density of states, per eV and atom and averaged over about 0.1 eV, is highest (0.72) at the lower end of that range. Within 1.5 eV of the Fermi level it is lowest (0.30) at +1.15 eV.", "The remaining notes are on the crystal's structure and ground state.", "The magnetic order is undecided, since the lowest states are too close to rank with confidence."]}, "run_times": {"this_property": ["Our DFT code, r²SCAN single point with density of states, 2 runs (20 atoms, 7×7×7 k-mesh, 12×12×12 k-mesh for the density of states, spin-polarised): 3.3 to 4.1 min each on 16 vCPUs (AMD EPYC).", "Of these, the runs added for the analysis of the shells (methods run: r²SCAN) used 66 vCPU-minutes.", "Of these, the runs added for the analysis of the Fermi level (methods run: r²SCAN) used 53 vCPU-minutes.", "A calculation may also rest on runs that weren't added for it."]}}